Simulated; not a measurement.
{"formula": "La2RhAu", "space_group": "R-3m", "property": "relaxed structure and formation energy", "method": {"name": "r²SCAN", "program": "dft", "known_error": "On alloys and other crystals with few anions or none in our tests, it missed measured formation enthalpies by 0.05 eV per atom and volumes by 1.5% on average. Its competing phases and elements may have used any of our builds. Put on one zero, their energies agreed within 0.13 meV per atom in nine of ten, but about one magnetic run in fifty ended in another state."}, "notes": ["A learned potential took the relaxation's first steps, and DFT finished it. No distortion of lower symmetry was looked for, except any that an order of spins or orbitals brings, so the crystal may be unstable against one.", "The values with spin–orbit coupling rest on a further run, with no atom moved. All the others leave it out.", "The hull is built from a list of measured and predicted phases of these elements, in the same method. Most of those were relaxed by a learned potential and then loosely by DFT, which in a few left the potential's cell as it was.", "In our tests the cohesive energies of 22 transition metals missed by 0.4 eV per atom on average, and a compound carries its elements' errors in proportion.", "The states at the Fermi level are averaged over about 0.1 eV.", "The formation energy is relative to double hcp La, fcc Rh and fcc Au."], "caution": "Some of these results are doubtful; see the notes after them.", "structure": {"cell": {"a": 4.204, "c": 21.697}, "sites": [["La", "6c", 0, 0, 0.2599], ["Rh", "3a", 0, 0, 0], ["Au", "3b", 0, 0, 0.5]], "relaxed_in": "r²SCAN", "before_relaxation": {"source": "a calculated one from the Alexandria database", "space_group": "R-3m", "cell": {"a": 4.208, "c": 21.89}, "sites": [["La", "6c", 0, 0, 0.2599], ["Rh", "3a", 0, 0, 0], ["Au", "3b", 0, 0, 0.5]]}}, "values": {"formation_energy_eV_per_atom": -0.816, "energy_above_hull_meV_per_atom": 40, "cohesive_energy_eV_per_atom": 5.0, "band_gap_eV": 0.0, "states_at_fermi_level_per_eV_per_atom": 0.49, "unenhanced_sommerfeld_coefficient_mJ_per_K2_per_mol_of_atoms": 1.16, "density_g_per_cm3": 8.67, "volume_Å3_per_atom": 27.67, "magnetic_order": "none", "formation_energy_with_spin_orbit_eV_per_atom": -0.811, "band_gap_with_spin_orbit_eV": 0.0, "states_at_fermi_level_with_spin_orbit_per_eV_per_atom": 0.47, "dimensions_of_bonding": 3, "is_polar": false, "nearest_neighbours_Å": {"La–Rh": 2.9, "La–Au": 3.16}, "neighbours": {"La": "3 Rh at 2.90 Å and 3 Au at 3.16 Å", "Rh": "6 La at 2.90 Å [octahedron]", "Au": "6 La at 3.16 Å [octahedron, angles 83 to 97°]"}, "lowest_mixture_of_other_formulas": [{"formula": "LaAu", "space_group": "Cmcm", "share_of_atoms": 0.5, "formation_energy_eV_per_atom": -0.9, "structure_is_from": "the Materials Project"}, {"formula": "LaRh", "space_group": "P6_3/mmc", "share_of_atoms": 0.5, "formation_energy_eV_per_atom": -0.812, "structure_is_from": "Alexandria"}], "energy_above_that_mixture_meV_per_atom": 40}, "notes_on_the_results": {"notes": ["Another structure of this formula, one from Alexandria in space group P2_1/m, lies 36 meV per atom below the crystal. That structure has a formation energy of −0.851 eV per atom and 26.0 Å³ per atom, and is listed with 8 atoms in its primitive cell. On its own mesh of k-points, that structure's gap is zero in r²SCAN.", "No lower state came from starting with parallel or opposed spins."]}, "run_times": {"relaxation_and_ground_state": ["The learned potential PET-MAD, first guess at the structure, which DFT may not use (4 atoms): 13 s on 4 vCPUs (Intel Xeon).", "r²SCAN single point, 9 runs: from 6 s (4 atoms, 392 k-points, light settings) to 19 s (8 atoms, 169 k-points, spin-polarised, light settings) on 4 vCPUs (Intel Xeon), summing to 1.9 min.", "r²SCAN single point, 2 runs (8 atoms, 196 k-points, spin-polarised, light settings): 14 to 21 s each on 16 vCPUs (Intel Xeon).", "r²SCAN relaxation (4 atoms, 392 k-points, 5 steps): 14 s on 4 vCPUs (Intel Xeon).", "r²SCAN relaxation (4 atoms, 2,048 k-points, 4 steps): 15 s on 16 vCPUs (Intel Xeon).", "r²SCAN single point with band energies (4 atoms, 500 k-points, bands at 213 k-points): 13 s on 4 vCPUs (Intel Xeon).", "r²SCAN single point with density of states (4 atoms, 1,372 k-points): 27 s on 4 vCPUs (Intel Xeon).", "r²SCAN+SOC single point with density of states (4 atoms, 1,372 k-points): 26 s on 16 vCPUs (Intel Xeon).", "Together these used 32 vCPU-minutes."]}}